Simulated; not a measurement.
{"material": "amorphous SiO₂/largely crystalline HfO₂ with an oxide layer of 75% Na and 25% Ga", "family": "dipole layers between amorphous silica and largely crystalline hafnia", "design": {"dopant": "Ga", "codopant": "Na", "share": 75}, "added_cations_1e14_per_cm2": {"Ga": 1.81, "Na": 5.44}, "method": "Learned potentials made this structure. NEP89 quenched the two films, and PET-MAD relaxed them, and then, with every mass set to 25 u, melted the middle of the stack at 5000 K, held it at 3200 K for 4.5 ps, cooled it to 1400 K in 9 ps and then to 100 K, and relaxed it. r²SCAN at 500 eV (PAW, Γ point, dipole correction) then relaxed it for up to 12 steps, towards 0.12 eV/Å. Atoms tagged 0 stayed where the potentials put them, and those tagged 2 moved as one body. The undoped stacks' and crystalline oxides' values were calculated beforehand in the DFT code, with the same PAW files. A threshold shift is the vacuum step of a blank, which is the same stack with a layer of HfO₂, less this stack's.", "check_against_measurements": "This method missed its check: for six elements, differences between mean shifts were 0.32 V off, where 0.25 was allowed and predicting no change gives 0.44. That supports a large change's direction, and not its size. The other quantities are unchecked. No measured shift was compared for Ga. No measured shift was compared for Na.", "limits": "There is no silicon channel, gate metal or fixed charge, and the layer was put at the interface by hand. The potentials have no explicit long-range electrostatics. PET-MAD's energies favour large dipoles more than r²SCAN's do, so it probably exaggerates differences between layers. The slab's free faces can set its gap. The melt's height is fixed by an assumed volume for each oxide, which the added thickness mostly repeats.", "note": "This is one small glass. Its step scatters from glass to glass by 0.6 to 1.2 V, depending on the layer, so only the mean of many is a prediction. A state's shares are as the DFT code divides it among the atoms, and another division would give other shares.", "zero_of_the_shifts": "The blank only adds HfO₂ to HfO₂, which should shift nothing, yet its vacuum step lies 0.26 ± 0.05 V from that of the stack with no layer, for an unknown cause. So the zero of these shifts is unsure by about that much, and those from the blank were mostly more negative than the measured ones.", "threshold_shift_of_all_cells_V": {"mean": -1.174, "standard_error": 0.081, "cells": 125, "mean_from_the_stack_with_no_layer": -0.91}, "r2SCAN": {"vacuum_step_hafnia_less_silica_eV": 1.144, "slab_gap_eV": 2.981, "highest_filled_state_shares": {"O": 0.94, "Si": 0.0, "Hf": 0.05, "Na": 0.01, "Ga": 0.0}, "lowest_empty_state_shares": {"O": 0.69, "Si": 0.23, "Hf": 0.01, "Na": 0.06, "Ga": 0.0}, "threshold_shift_V": -2.572, "largest_force_left_eV_per_angstrom": 0.085, "dopants": {"Ga": {"effective_coordination_number": 4.89, "oxygen_bond_angstrom": 1.937, "share_of_its_oxygens_on_Si": 0.2, "share_of_its_oxygens_on_Hf": 0.8}, "Na": {"effective_coordination_number": 3.49, "oxygen_bond_angstrom": 2.329, "share_of_its_oxygens_on_Si": 0.57, "share_of_its_oxygens_on_Hf": 0.48}}, "Si_O_Si_bridges": 45, "oxygens_on_one_Si": 6, "O_O_bonds": 0}, "structure_from_the_learned_potentials": {"cell_angstrom": [10.5, 10.5, 28.0], "elements": "O Si Si Si O O O Si O O O Si Si O Si O Si Si Si O Si O O Si O O O Si Si O O O O O Si O O Si O O Si O O O O Si O O Si O O O O Si O Si O O O Si Si O O Si O O O O O O O O O O O O O O O Hf O O O Hf O O O Hf O O Hf O Hf O O O O Hf O O O Hf O O Hf O O Hf Hf Hf O O O Hf O Hf O O O O O Hf Hf Hf Hf O O O Hf Hf O O Hf O O O Hf Hf Hf O Hf O O O O O O O Na O Na Na Na Ga O Ga Na Na", "tags": "00111100000110111001000110100110001110100111110011010100111110001101111012212111111212121221211121122221122121122121221212122111122212221121222111111111111111", "positions_angstrom": [[3.377, 3.662, 5.714], [4.443, 4.417, 6.698], [7.183, 6.53, 8.863], [5.857, 0.113, 14.204], [7.585, 6.936, 11.998], [1.309, 9.309, 18.869], [4.053, 10.207, 8.163], [3.452, 9.07, 7.16], [10.32, 10.194, 5.528], [0.429, 7.787, 6.811], [9.6, 4.135, 7.025], [3.763, 0.186, 12.041], [4.898, 0.416, 9.356], [0.727, 4.237, 5.07], [4.471, 5.158, 12.325], [4.586, 1.966, 9.687], [0.535, 7.186, 11.156], [1.226, 7.245, 8.159], [0.24, 4.218, 8.144], [1.389, 5.871, 15.428], [5.361, 7.169, 6.642], [0.87, 9.965, 7.982], [9.397, 2.346, 5.037], [8.301, 8.081, 11.097], [0.744, 1.131, 9.916], [4.699, 8.564, 6.256], [7.998, 1.658, 10.932], [9.644, 3.925, 5.438], [10.428, 0.563, 8.658], [3.185, 9.354, 12.735], [9.07, 10.382, 9.207], [4.219, 6.012, 6.575], [7.773, 5.666, 7.67], [6.551, 6.678, 5.65], [1.481, 2.105, 10.951], [4.251, 4.429, 10.878], [10.012, 3.796, 9.505], [0.819, 9.331, 6.482], [3.635, 4.677, 13.591], [2.749, 7.837, 7.997], [1.814, 3.294, 5.917], [8.251, 7.53, 9.544], [2.526, 1.264, 11.882], [5.975, 8.982, 14.028], [6.084, 4.869, 12.551], [3.128, 7.738, 12.886], [6.019, 4.172, 6.305], [0.948, 5.666, 8.255], [7.81, 0.332, 10.164], [6.467, 0.193, 9.183], [9.992, 1.498, 7.404], [9.821, 8.14, 11.658], [1.41, 1.772, 5.506], [3.839, 3.404, 9.697], [2.364, 9.515, 6.032], [7.235, 5.285, 6.16], [4.757, 0.462, 15.352], [2.283, 3.168, 10.037], [0.897, 7.722, 9.677], [9.992, 4.156, 11.083], [7.249, 5.412, 11.579], [4.112, 3.984, 8.222], [5.928, 7.349, 8.17], [10.37, 1.303, 5.823], [6.678, 5.532, 10.041], [0.383, 2.987, 11.802], [1.483, 3.366, 7.515], [7.629, 9.519, 11.209], [4.281, 10.079, 10.616], [8.492, 4.367, 11.696], [4.219, 6.797, 12.042], [8.346, 4.826, 5.044], [1.633, 1.512, 19.387], [3.321, 5.352, 21.146], [10.32, 0.101, 21.143], [5.128, 6.742, 19.252], [6.82, 7.88, 20.956], [6.346, 9.153, 16.826], [4.994, 3.999, 18.912], [3.203, 8.243, 18.795], [5.024, 9.296, 18.979], [1.484, 6.733, 19.258], [3.388, 4.52, 16.689], [10.321, 3.878, 22.531], [3.297, 1.654, 17.296], [8.569, 2.585, 22.903], [8.576, 3.963, 19.158], [1.57, 1.215, 21.425], [3.273, 6.847, 17.392], [5.07, 7.837, 22.911], [3.321, 3.877, 22.528], [6.874, 4.299, 17.3], [5.072, 1.214, 21.425], [1.717, 7.34, 12.204], [10.264, 7.024, 17.234], [6.591, 1.486, 17.297], [3.319, 2.626, 20.942], [10.184, 8.175, 18.944], [5.024, 1.463, 19.312], [1.574, 5.025, 22.962], [3.32, 0.099, 21.14], [8.57, 6.47, 21.443], [1.57, 2.584, 22.896], [5.226, 6.17, 15.536], [1.552, 5.502, 17.539], [8.571, 10.281, 22.959], [10.321, 5.354, 21.15], [6.764, 8.243, 18.79], [10.319, 9.134, 22.538], [10.376, 7.264, 15.248], [10.244, 4.372, 17.292], [5.07, 2.583, 22.897], [10.313, 2.63, 20.944], [6.554, 7.682, 15.439], [5.071, 5.024, 22.961], [8.54, 5.351, 17.796], [10.311, 7.881, 20.956], [8.568, 7.838, 22.918], [8.412, 7.079, 14.966], [6.819, 2.628, 20.943], [8.609, 6.691, 19.343], [8.57, 1.218, 21.428], [6.842, 2.736, 18.787], [5.073, 6.466, 21.439], [6.822, 3.877, 22.531], [8.544, 9.203, 18.62], [6.949, 6.785, 17.371], [3.192, 7.492, 14.429], [4.996, 0.277, 17.44], [3.32, 9.133, 22.534], [6.822, 5.353, 21.148], [1.572, 10.28, 22.956], [10.309, 2.693, 18.753], [5.069, 10.28, 22.957], [1.568, 7.838, 22.91], [8.572, 5.026, 22.963], [5.142, 5.528, 17.586], [3.353, 2.846, 18.875], [6.821, 9.132, 22.537], [3.107, 9.683, 17.308], [1.571, 6.467, 21.439], [6.821, 0.1, 21.143], [3.318, 7.878, 20.954], [8.6, 1.537, 19.273], [0.185, 1.31, 17.29], [7.287, 0.79, 14.236], [0.302, 9.032, 14.851], [5.008, 0.792, 12.849], [3.848, 2.66, 15.313], [0.152, 5.625, 11.212], [2.616, 9.561, 15.149], [4.29, 7.775, 9.934], [7.067, 2.421, 12.716], [3.336, 5.783, 15.165], [1.674, 3.976, 18.839], [1.717, 0.418, 17.839], [8.534, 0.391, 17.025], [9.134, 10.182, 13.608]]}, "structure_after_r2SCAN": {"cell_angstrom": [10.5, 10.5, 28.0], "elements": "O Si Si Si O O O Si O O O Si Si O Si O Si Si Si O Si O O Si O O O Si Si O O O O O Si O O Si O O Si O O O O Si O O Si O O O O Si O Si O O O Si Si O O Si O O O O O O O O O O O O O O O Hf O O O Hf O O O Hf O O Hf O Hf O O O O Hf O O O Hf O O Hf O O Hf Hf Hf O O O Hf O Hf O O O O O Hf Hf Hf Hf O O O Hf Hf O O Hf O O O Hf Hf Hf O Hf O O O O O O O Na O Na Na Na Ga O Ga Na Na", "tags": "00111100000110111001000110100110001110100111110011010100111110001101111012212111111212121221211121122221122121122121221212122111122212221121222111111111111111", "positions_angstrom": [[3.377, 3.662, 5.714], [4.443, 4.417, 6.698], [7.176, 6.523, 8.873], [5.74, 0.028, 14.315], [7.573, 6.921, 11.997], [1.136, 9.22, 18.98], [4.053, 10.207, 8.163], [3.452, 9.07, 7.16], [10.32, 10.194, 5.528], [0.429, 7.787, 6.811], [9.6, 4.135, 7.025], [3.731, 0.145, 12.088], [4.896, 0.396, 9.378], [0.727, 4.237, 5.07], [4.462, 5.126, 12.363], [4.618, 1.959, 9.665], [0.528, 7.176, 11.133], [1.226, 7.245, 8.159], [0.24, 4.218, 8.144], [1.255, 5.791, 15.506], [5.361, 7.169, 6.642], [0.87, 9.965, 7.982], [9.397, 2.346, 5.037], [8.296, 8.071, 11.111], [0.746, 1.134, 9.907], [4.699, 8.564, 6.256], [7.902, 1.682, 10.898], [9.644, 3.925, 5.438], [10.428, 0.563, 8.658], [3.153, 9.301, 12.751], [9.064, 10.405, 9.212], [4.219, 6.012, 6.575], [7.773, 5.666, 7.67], [6.551, 6.678, 5.65], [1.488, 2.095, 10.956], [4.262, 4.416, 10.888], [10.003, 3.779, 9.491], [0.819, 9.331, 6.482], [3.589, 4.639, 13.594], [2.749, 7.837, 7.997], [1.814, 3.294, 5.917], [8.237, 7.53, 9.55], [2.502, 1.228, 11.886], [5.826, 8.897, 14.125], [6.08, 4.836, 12.565], [3.114, 7.685, 12.912], [6.019, 4.172, 6.305], [0.948, 5.666, 8.255], [7.788, 0.321, 10.171], [6.454, 0.117, 9.189], [9.992, 1.498, 7.404], [9.82, 8.116, 11.657], [1.41, 1.772, 5.506], [3.865, 3.392, 9.707], [2.364, 9.515, 6.032], [7.235, 5.285, 6.16], [4.623, 0.374, 15.443], [2.306, 3.138, 10.031], [0.853, 7.738, 9.649], [9.979, 4.146, 11.072], [7.234, 5.393, 11.591], [4.112, 3.984, 8.222], [5.928, 7.349, 8.17], [10.37, 1.303, 5.823], [6.677, 5.519, 10.044], [0.386, 2.99, 11.786], [1.483, 3.366, 7.515], [7.645, 9.517, 11.22], [4.268, 10.083, 10.643], [8.489, 4.36, 11.697], [4.252, 6.771, 12.092], [8.346, 4.826, 5.044], [1.456, 1.419, 19.503], [3.143, 5.264, 21.275], [10.142, 0.014, 21.272], [4.968, 6.65, 19.358], [6.642, 7.792, 21.084], [6.192, 9.074, 16.944], [4.796, 3.917, 18.994], [3.042, 8.145, 18.931], [4.866, 9.204, 19.098], [1.311, 6.64, 19.37], [3.251, 4.455, 16.712], [10.143, 3.79, 22.66], [3.131, 1.554, 17.41], [8.391, 2.497, 23.032], [8.405, 3.88, 19.291], [1.392, 1.127, 21.554], [3.113, 6.758, 17.519], [4.892, 7.749, 23.04], [3.143, 3.789, 22.657], [6.713, 4.212, 17.422], [4.894, 1.126, 21.554], [1.772, 7.297, 12.094], [10.108, 6.924, 17.349], [6.408, 1.42, 17.408], [3.141, 2.538, 21.071], [10.025, 8.073, 19.082], [4.855, 1.368, 19.429], [1.396, 4.937, 23.091], [3.142, 0.011, 21.268], [8.392, 6.382, 21.571], [1.392, 2.496, 23.025], [5.078, 6.121, 15.622], [1.403, 5.409, 17.651], [8.393, 10.193, 23.088], [10.143, 5.266, 21.279], [6.605, 8.135, 18.929], [10.142, 9.046, 22.667], [10.241, 7.163, 15.38], [10.081, 4.279, 17.414], [4.892, 2.496, 23.026], [10.135, 2.542, 21.073], [6.414, 7.617, 15.568], [4.893, 4.936, 23.09], [8.378, 5.255, 17.935], [10.134, 7.793, 21.085], [8.39, 7.75, 23.046], [8.276, 7.09, 15.026], [6.641, 2.54, 21.072], [8.432, 6.602, 19.465], [8.392, 1.13, 21.557], [6.665, 2.658, 18.91], [4.895, 6.378, 21.568], [6.644, 3.789, 22.659], [8.382, 9.095, 18.756], [6.799, 6.698, 17.468], [3.061, 7.402, 14.445], [4.837, 0.183, 17.571], [3.143, 9.045, 22.663], [6.644, 5.265, 21.276], [1.394, 10.192, 23.085], [10.136, 2.604, 18.875], [4.891, 10.192, 23.086], [1.39, 7.75, 23.038], [8.394, 4.938, 23.092], [4.976, 5.44, 17.687], [3.19, 2.721, 19.02], [6.643, 9.044, 22.666], [2.949, 9.581, 17.431], [1.393, 6.379, 21.568], [6.643, 0.012, 21.272], [3.14, 7.79, 21.083], [8.423, 1.454, 19.376], [0.017, 1.23, 17.415], [7.183, 0.683, 14.348], [0.243, 8.912, 15.008], [4.947, 0.741, 12.931], [3.768, 2.564, 15.471], [0.13, 5.62, 11.157], [2.536, 9.45, 15.263], [4.267, 7.77, 10.01], [7.097, 2.31, 12.833], [3.201, 5.704, 15.229], [1.546, 3.892, 18.92], [1.55, 0.32, 17.952], [8.351, 0.309, 17.26], [9.041, 10.034, 13.966]]}, "run_times": ["melt and quench of 2 cells with the learned potential PET-MAD, 64 runs (158 atoms): 2,685 to 6,241 s each on 4 vCPUs (AMD EPYC, Intel Xeon).", "r²SCAN relaxation, 125 runs (158 atoms): 138 to 780 s each on 16 vCPUs (AMD EPYC, Intel Xeon).", "HSE06 single point, 4 runs (158 atoms): 514 to 1,085 s each on 16 vCPUs (AMD EPYC, Intel Xeon)."]}